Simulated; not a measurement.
{"formula": "SmAgSi", "space_group": "P-62m", "property": "electric field gradients and quadrupole couplings", "method": {"name": "r²SCAN", "program": "our DFT code", "known_error": "In our tests on 74 crystals, 83 quadrupole couplings of various elements lay typically 10% from the measured ones, and within 25% four times in five, though small ones can be far off."}, "notes": ["The gradients are for atoms at rest. Vzz is the tensor's principal value of largest size. A site's number counts its element's sites in the structure's order.", "In our tests on five metals of lanthanides with 4f in the core, each relaxed in both codes, our DFT code's and VASP's gradients at atoms other than the lanthanide and Pt differed by up to a quarter, and small ones and their asymmetries by more.", "The remaining notes are on the crystal's structure and ground state.", "Sm is calculated as trivalent, with its 4f electrons held in the core, so their moment and levels are left out. Its PAW file is pslibrary's, regenerated with an added f projector that was set by agreement with VASP."], "caution": "Some of these results are doubtful; see the notes after them.", "values": {"sites": {"Sm": {"Vzz_1e21_V_per_m2": null}, "Ag": {"Vzz_1e21_V_per_m2": -1.54, "asymmetry": 0.24, "Vzz_axis": "at right angles to c"}, "Si1": {"Vzz_1e21_V_per_m2": 2.19, "asymmetry": 0.0}, "Si2": {"Vzz_1e21_V_per_m2": -2.83, "asymmetry": 0.0}}}, "structure": {"cell": {"a": 7.14, "c": 4.259}, "sites": [["Sm", "3f", 0.4163, 0, 0], ["Ag", "3g", 0.7516, 0, 0.5], ["Si", "1a", 0, 0, 0], ["Si", "2d", "1/3", "2/3", 0.5]], "relaxed_in": "r²SCAN", "starting_structure": "a calculated one from the Materials Project"}, "ground_state": {"method": "r²SCAN", "program": "our DFT code", "energy_above_hull_meV_per_atom": 0, "magnetic_order_without_4f_moments": "none"}, "notes_on_the_results": {"notes": ["In 10²¹ V/m², Vzz comes out as +7.73 (asymmetry 0.33) at Sm. That isn't given as a value, since the 4f electrons are frozen as a round shell, which leaves out their own gradient.", "By Löwdin's projections, Ag's d orbitals hold 9.74 electrons, and dxy + dx²−y² − (dxz + dyz)/2 − dz² is 0.00, with z along the axis of Vzz. These counts move charge from anions to cations, so they compare only between sites with like neighbours, and to about 0.03 electron. A positive imbalance makes Vzz more positive, but uneven p orbitals, which aren't counted, often outweigh it.", "At Si1 and Si2, a coarser mesh of k-points may change the gradient by up to a quarter, or by 0.04 × 10²¹ V/m² where it is small."]}, "run_times": {"this_property": ["Our DFT code, r²SCAN single point with electric field gradients (9 atoms, 2,736 k-points): 26 s on 16 vCPUs (AMD EPYC).", "Our DFT code, r²SCAN single point with electric field gradients (9 atoms, 1,215 k-points): 35 s on 4 vCPUs (AMD EPYC).", "Our DFT code, r²SCAN single point (9 atoms, 588 k-points): 29 s on 4 vCPUs (AMD EPYC).", "Together these used 11 vCPU-minutes."]}}